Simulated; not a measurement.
{"fragment": "Br", "formula": "Br", "covered_by": "N*, 9 in the cell, or 8.0 a nm²", "face": "Mo(110)", "about": "Part of a network of reactions for the thermal atomic layer deposition of Mo on itself. The slab was cut from the crystal at rev-vdW-DF2's lattice (a = 3.149 Å), and is 6.7 Å thick, with its lowest 50% of atoms held. In rev-vdW-DF2's tests of this slab with Cl, CO and an adatom, a finer k-mesh than the energies' moved an energy of adsorption by up to 0.03 eV (1.5%), a wider cell (where the site was the same) by 0.02 eV (0.8%), and more held layers by 0.02 eV (0.9%), where the percentages are of those energies' mean size. ", "method": "Plane-wave PAW DFT in our DFT code. rev-vdW-DF2 made the structures and vibrations, from starts that learned potentials proposed, and r²SCAN+rVV10, optB88-vdW and RPBE are single points on those structures. optB88-vdW is close kin to rev-vdW-DF2, so their agreement shows little. RPBE has no dispersion, so it binds large fragments too weakly, to the slab and to each other. A star marks what is adsorbed. Energies are electronic, with no zero-point energy unless they say so. PET-MAD ran with D3 dispersion. The slab is Mo64, with its lowest 32 atoms held, in a cell of 1.12 nm² by 22.5 Å, with a dipole correction. Its k-mesh is 2×2 shifted for structures and 3×3 for energies, which are extrapolated from a Gaussian smearing of 0.2 eV. Each energy had a search for lower electronic states. rev-vdW-DF2's also tested for a magnet, and the other methods have spin only where it found one. In a bond or a structure the slab's atoms are marked (s) and the layer's (l), and z is from the slab's highest atom under the layer alone. Atoms count as bonded within 1.22 times the sum of their covalent radii plus 0.1 Å, and hollows of different stacking aren't told apart. Wavenumbers are with the slab held still, so by the reduced mass the stretch of a bond to one of its atoms is too low, by up to about half where that atom is much the lighter. The layer is held still too, so the stretch of a heavy atom's bond to one of its light atoms can be several times too low. The layer's copies are spectators, and whatever the equation names is added to them. Every structure has that same count, which stay whole on the slab but are arranged anew, and its energy is taken against the layer alone, as its own search arranged it, which needn't be the lowest way. What is added can squeeze the spectators into the rest of a small cell, which can cost more than on a wide face at this coverage. Only a metal atom that is added, bare or in a complex, may bond to spectators, and not if one of its ligands is their like. Any other bond to one counts as another species, and so as another step. Whether such a layer would form, or last at a process's temperature, isn't tested here.", "the_layer_alone_in_rev-vdW-DF2": {"copies_by_their_bonds": {"N to 3 Mo": 6, "N to 4 Mo": 3}}, "known_errors": ["Against 9 binding energies of H, O and small molecules on Ru, Rh and Ir, derived from measurements, the mean absolute error was 0.33 eV (29% of the mean size) in rev-vdW-DF2, 0.49 (43%) in r²SCAN+rVV10, 0.33 (29%) in optB88-vdW and 0.29 (25%) in RPBE. In rev-vdW-DF2, all of them were too strong. RPBE's error is mostly that of NH₃ and two alkanes, which it binds too weakly or not at all. In rev-vdW-DF2, 7 differences between them of over 0.2 eV (0.61 on average) were 25% off, and 100% had the right sign. So rev-vdW-DF2 missed our pass mark (0.2 eV and 25%, with differences under 50% off and 85% right in sign). Trends between faces are barely tested. No measured case had a halogen, a precursor or a large ligand, or was on Mo or a compound.", "That check is of clean faces. Among spectators only two values were checked, water's binding among O on Ru and CO's barrier to burning among O on Rh (with 0.44 of a layer, against the measured 0.5), and the mean absolute error was 0.18 eV (20% of the mean size) in rev-vdW-DF2, 0.33 (37%) in r²SCAN+rVV10, 0.18 (21%) in optB88-vdW and 0.27 (30%) in RPBE. These are too few for a pass.", "A lower arrangement may exist. A fragment that is no step's reactant has seldom had such a start.", "Of 161 random states and tops on covered faces, a search twice as long from another seed found one lower by over 0.1 eV for 29 (18%), by 1.12 eV at most, and only a higher one for 25. It found one for 1 of the 2 that had none.", "In 14 random cases with no spin in the narrower cells, VASP's r²SCAN+rVV10 gave the saddles' heights over their two ends within 0.008 eV of this program's on average (1.0% of their mean size), and 0.04 eV at worst."], "search": "The learned potential PET-MAD relaxed 56 starts, and then 32 changes to the lowest. Another learned potential relaxed the lowest again. DFT relaxed 5 of the proposed structures.", "reaction": "Br(g) → Br*", "its_energy_eV": {"covered": {"rev-vdW-DF2": -2.95, "r²SCAN+rVV10": -3.09, "optB88-vdW": -2.85, "RPBE": -2.12, "range": "0.97 eV, 35% of their mean size (0.24 eV without RPBE)", "signs": "agree"}, "clean": {"rev-vdW-DF2": -4.06, "r²SCAN+rVV10": -4.24, "optB88-vdW": -4.02, "RPBE": -3.45}}, "rise_from_the_clean_face_eV": {"rev-vdW-DF2": 1.1, "r²SCAN+rVV10": 1.15, "optB88-vdW": 1.17, "RPBE": 1.33, "range": "0.23 eV, 19% of their mean size (0.07 eV without RPBE)", "signs": "agree"}, "in_rev-vdW-DF2": {"bonded": "Br to 3 Mo", "bonded_on_the_clean_face": "Br to 3 Mo", "bonds_to_the_slab_Å": {"Br1–Mo(s)": [2.63, 2.75, 2.79]}, "bader_charge_e": -0.38, "work_function_eV": {"the_layer_alone": 5.47, "with_it": 5.42}, "wavenumbers_cm-1": "79 118 164", "to_the_nearest_spectators_Å": ["Br1–N(l) 3.09", "Br1–N(l) 3.09", "Br1–N(l) 3.10"], "structure_Å": "Br1 0.00 0.00 2.09; Mo(s) -0.30 -1.64 -0.10; Mo(s) -1.12 1.06 -0.04; Mo(s) 1.49 0.65 -0.18; N(l) -2.11 -0.65 -0.08; N(l) 1.03 -2.70 0.98; N(l) 2.89 -0.24 0.99"}, "run_times": ["a search for a fragment's layers with the learned potential PET-MAD (86 atoms): 2,232 s on 16 vCPUs (AMD EPYC).", "anneals by molecular dynamics, and relaxations with a learned potential, and not DFT (73 atoms): 90 s on one shared H100.", "relaxations with a learned potential, and not DFT, 2 runs (73 to 74 atoms): 1 to 2 s each on one shared H100.", "rev-vdW-DF2 relaxation of a slab in our DFT code, 10 runs (73 to 74 atoms): 52 to 296 s each on 16 vCPUs (AMD EPYC, Intel Xeon).", "rev-vdW-DF2 single point on a slab in our DFT code, with a search for lower electronic states, 3 runs (73 to 74 atoms): 69 to 335 s each on 16 vCPUs (AMD EPYC, Intel Xeon).", "a search for a fragment's poses with the learned potential PET-MAD (65 atoms): 26 s on 16 vCPUs (AMD EPYC).", "a search for a fragment's poses among spectators with the learned potential PET-MAD (74 atoms): 145 s on 16 vCPUs (AMD EPYC).", "r²SCAN+rVV10 single point on a slab in our DFT code, with a search for lower electronic states, 2 runs (73 to 74 atoms): 105 to 118 s each on 16 vCPUs (AMD EPYC).", "optB88-vdW single point on a slab in our DFT code, with a search for lower electronic states, 2 runs (73 to 74 atoms): 43 to 81 s each on 16 vCPUs (AMD EPYC).", "RPBE single point on a slab in our DFT code, with a search for lower electronic states, 2 runs (73 to 74 atoms): 35 to 44 s each on 16 vCPUs (AMD EPYC).", "rev-vdW-DF2 force constants of an adsorbate by finite differences in our DFT code (74 atoms): 237 s on 16 vCPUs (Intel Xeon)."]}